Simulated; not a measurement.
{"formula": "Cs3BaCd2Cl9", "space_group": "P-3m1", "property": "refractive index and optical absorption", "method": {"name": "r²SCAN+rVV10 by independent particles, moved to HSE06's gap, without excitons, local fields, phonons or spin–orbit coupling", "program": "dft", "known_error": "In our tests on 54 crystals with direct gaps over 1.2 eV, it missed the refractive index measured below the gap by 3% on average, while Abbe numbers were about a quarter too high, and absorption near the edge was often only half the measured."}, "notes": ["The onsets rest on HSE06's gap, which is too narrow in such halides, and leave out excitons, which lower a real edge and so take back part of that error. In our tests on five, that gap lay from 1.5 eV under the measured edge of absorption to 0.3 above it.", "The remaining notes are on the crystal's structure and ground state.", "The gap of a halide in r²SCAN+rVV10 is typically 25 to 35% too narrow, by our tests."], "values": {"refractive_index_at_long_wavelengths": 1.71, "electronic_permittivity": 2.93, "refractive_index_at_589_nm": 1.74, "birefringence_at_long_wavelengths": 0.005, "birefringence_at_589_nm": 0.006, "abbe_number": 38, "onset_of_direct_absorption_at_1_per_μm_eV": 5.07, "onset_above_band_gap_eV": 0.44, "onset_of_direct_absorption_at_10_per_μm_eV": 5.68, "direct_absorption_at_589_nm_per_μm": 0, "efficiency_of_an_ideal_solar_cell_0.5_μm_thick_by_direct_absorption_percent": 0.0}, "structure": {"cell": {"a": 7.595, "c": 9.692}, "sites": [["Cs", "1a", 0, 0, 0], ["Cs", "2d", "1/3", "2/3", 0.3031], ["Ba", "1b", 0, 0, 0.5], ["Cd", "2d", "1/3", "2/3", 0.848], ["Cl", "3e", 0.5, 0, 0], ["Cl", "6i", 0.174, 0.826, 0.6921]], "relaxed_in": "r²SCAN+rVV10", "starting_structure": "a calculated one from the Alexandria database"}, "ground_state": {"method": "r²SCAN+rVV10", "program": "dft", "energy_above_hull_meV_per_atom": 46, "magnetic_order": "none"}, "notes_on_the_results": {"notes": ["Every transition is moved up by 0.73 eV, which makes the least direct gap 4.64 eV, as in HSE06. That is also its band gap, to within 0.02 eV.", "The transition across r²SCAN+rVV10's least direct gap, at Γ, is weak: its Kane energy 2|p|²/m is 0.22 eV, as a mean over polarisations (0.32 across c and 0.00 along c). That is summed over the 2 transitions within about 0.03 eV of the lowest. The first transition at that point whose mean Kane energy is 1 eV or more lies 0.47 eV higher.", "Direct absorption that is under 1 per μm, but can still matter in a thick piece, begins at the least direct gap of 4.64 eV.", "Some polarisation reaches 1 per μm at 5.03 eV, and at 5.13 eV all of them do, a spread of 0.10 eV. By axis, it is first reached at 5.03 eV across c and 5.13 eV along c.", "Up to 12 eV, the mean ε₂, smoothed by 0.1 eV, has peaks of 1.0 at 6.1 eV, 3.6 at 8.5 eV and 3.3 at 10.0 eV."]}, "run_times": {"this_property": ["HSE06 single point with band energies (15 atoms, 18 k-points, bands at 2 k-points): 27 s on 16 vCPUs (Intel Xeon).", "r²SCAN+rVV10 single point with independent-particle optics (15 atoms, 36 k-points, 159 bands, k·p interpolation between the k-points): 1.9 min on 4 vCPUs (Intel Xeon).", "r²SCAN+rVV10 single point with independent-particle optics (15 atoms, 36 k-points, 1 k-point for the optics, 45 empty bands): 60 s on 4 vCPUs (Intel Xeon).", "Together these used 19 vCPU-minutes."]}}